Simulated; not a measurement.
{"property": "core-level binding energies and their shifts (XPS)", "surface": "hydroxylated monoclinic HfO₂(-111), with 2.3 terminal OH and 2.3 bridging OH per nm²", "species": "MeNH2 (methylamine), adsorbed whole. Its N is bonded to 1 Hf of the surface. It donates 1 hydrogen bond.", "structure_from": "r²SCAN+rVV10 in our DFT code relaxed it, after a search with a learned potential. It's the lowest structure found in which the adsorbate stays whole, and its reactions, which may lead lower, weren't searched for. In that functional it lies at -1.59 eV from the clean slab and the free adsorbate.", "series": ["Core levels after adsorption of ammonia and the methylamines on hydroxylated monoclinic HfO₂(-111), with 2.3 terminal OH and 2.3 bridging OH per nm², changing the number of methyl groups", "Core levels after adsorption of ammonia and the primary amines, RNH2, on hydroxylated monoclinic HfO₂(-111), with 2.3 terminal OH and 2.3 bridging OH per nm², changing the group R", "Core levels after adsorption of MeNH2 on hydroxylated crystalline oxides, changing the oxide", "Core levels after adsorption of MeNH2 on the metals, nitrides and oxides that meet in selective deposition, changing the surface", "Core levels after adsorption of MeNH2 on monoclinic HfO₂(-111), changing how the surface is ended"], "slab": "The slab was cut from the bulk crystal, with 3 trilayers, of which the lowest is held. Water was split on it, at places that were sought with the learned potential PET-MAD and ranked in r²SCAN+rVV10. Its back has the same ending, which is held too. Here its cell has 17 H, 78 O, 36 Hf, C and N in all, on 1.31 nm², which makes 0.76 of the added species per nm². A terminal OH can lean over to bridge two Hf at almost no change of energy, so an adsorbate can move it. On the like face of ZrO₂ every OH is bridging.", "definition": "A binding energy is the energy that takes one electron out of that atom's core shell, with the other electrons relaxed and the nuclei held, as in the main line of an X-ray photoelectron spectrum (XPS). It counts from the clean face's vacuum level, with the substrate's own lines held where they are on the clean face, as spectra are aligned in practice. A measured spectrum counts from the sample's Fermi level, and so lies several eV lower, so it's the distances between the lines here, the substrate's included, that compare with one. A shift is this line less the other, so that a positive one is a higher binding energy. Its initial-state part is the change in the depth of the shell's Kohn–Sham level without a hole, and its final-state part is the rest, which is negative where the hole is better screened. Satellites, multiplets and vibrations are left out.", "method": "Plane-wave PAW DFT in VASP 6.6.1, in r²SCAN, HSE06 and PBEsol, all on that one structure, with a cutoff of 450 eV, real-space projectors, Gaussian smearing of 0.05 eV, the Γ point, and the Coulomb kernel cut off across the vacuum. The PAW files are H, O, Hf_sv_GW, C and N_GW. Each energy is the difference of two self-consistent total energies, with and without the hole (ΔSCF). The hole is spherical and has no spin, and the rest of the core is frozen. The runs have no spin. The electron leaves the slab. Our own classical correction turns the thin slab, with a hole in every cell, into a thick solid with one hole. It treats the hole as a charge in a layered dielectric (after Komsa and Pasquarello, Phys. Rev. Lett. 110, 095505, 2013), whose permittivity is the slab's own answer to a field in r²SCAN. With a hole the bands' fillings are held, with few or no empty bands, so VASP's warnings of too few bands and of their order are expected. The energy is minimised until a step gains under 3 meV, or for at most 16 steps (twice, if those still gain over 30), in PBEsol from the ground state's orbitals, and then in each other functional from the last one's. That aims at the state which grows out of the ground state, though where the hole pulls an empty level down, electrons can drift into it. Charges are Bader's, from critic2, and count the hole's own. They're only a rough guide to a shift, since a hole makes its atom's basin swell, and the border between two atoms of one element moves easily. So a species' gain of Bader electrons overstates what the hole draws from the slab, most of all where its atom is bonded to the surface. A bond here is a distance within about 0.4 Å of the sum of two covalent radii.", "scale": "The calculation gives only differences, so each functional is made to match one measured line of each element, which no shift depends on: N 1s at 405.52 eV in NH3 gas (as given by Jana and Herbert, 2023); C 1s at 290.84 eV in CH4 gas (as given by Wang and Chong, 2025); Hf 4f7/2 at 14.2 eV from the Fermi level in hafnium (as given by the X-Ray Data Booklet), with HSE06 made to match r²SCAN on HfCl4 gas instead; O 1s at 539.9 eV in H2O gas (as given by Ozaki et al., 2016). ", "known_errors": "Our lab check was on OH, water and small molecules on oxides, half of them on TiO₂. r²SCAN missed 14 measured shifts between two lines of one element in one sample by 0.30 eV on average, or 11% of their mean size (HSE06 by 0.31 eV and PBEsol by 0.29 eV), and by 1.1 at most, and had the right sign in 14 of the 14 of 0.2 eV or more. It missed 4 distances between lines of unlike elements by 0.34 eV on average, or 0.16% (HSE06 by 0.26 eV and PBEsol by 0.53 eV), and by 0.5 at most. That met our own marks. It had no case like this one, with such a species on this sort of substrate, so these values' errors may be larger. A transition metal's own line in a compound is less sure: r²SCAN missed 6 measured shifts of Ti, Cr, Fe and Co between gases by 0.45 eV on average, or 18% (HSE06 by 0.30 eV). The scale of Hf is set in a metallic crystal, and carries over to other materials less well. On such scales r²SCAN's binding energies of gases were off from measurements by -0.1 to +0.1 eV for Sn, -1.2 to -0.3 eV for Ti, -1.1 to -0.3 eV for Cr, +0.3 to +0.4 eV for Fe and +0.2 to +0.9 eV for Co (at most 0.3%), and no other element was tested. A distance between such a line and another element's has that error too, and shifts between like compounds should be surer. On the molecules by which we chose the PAW files, r²SCAN's shifts differed on average from those of all-electron PySCF, whose whole core relaxes, by 0.04 eV for N (1%; 8 molecules; 0.02 eV in the final-state part alone), 0.05 eV for C (1%; 10 molecules; 0.03 eV in the final-state part alone), 0.04 eV for Hf (2%; 3 molecules; 0.25 eV in the final-state part alone) and 0.03 eV for O (2%; 8 molecules; 0.05 eV in the final-state part alone). In tests on a few insulators and semiconductors, a line moved by 0.03 eV on average and 0.16 at most with the holes twice as far apart, at the same coverage (21 holes, in PBEsol); by 0.03 eV on average and 0.10 at most with a thicker slab (9 holes, in PBEsol); by 0.01 eV on average and 0.08 at most with a finer k-mesh (15 holes, in PBEsol); by 0.03 eV on average and 0.13 at most with a cutoff of 600 eV and exact projectors (9 holes, in r²SCAN). Between our thin slabs of one compound, the distance of the substrate's own lines from each other varies by up to about 0.4 eV (0.7 in SrTiO₃). No shift of a surface species from a free molecule was checked against measurements, and such a one also has the error of the face's vacuum level. The lines are for this coverage, and include the field of the species in the other cells. In three PBEsol tests outside metals, a quarter of the coverage moved a line by 0.14 to 0.37 eV, or 14 to 27% of the species' change to the vacuum level. A line also depends on its structure: bonds 0.02 Å shorter moved one molecule's Hf 4f by 0.22 eV.", "substrate": {"about": "Its own lines are of a hole on one atom near the clean slab's middle, which is only 5 Å under its outermost atoms, moved by their initial-state shifts to the mean of that element's atoms there.", "binding_energy_eV": {"Hf 4f7/2": {"r²SCAN": 21.33, "HSE06": 21.31, "PBEsol": 20.97}, "O 1s": {"r²SCAN": 535.2, "HSE06": 535.2, "PBEsol": 535.35}}, "standard_deviation_of_those_atoms'_levels_in_r²SCAN_eV": {"Hf": 0.05, "O": 0.21}, "electronic_permittivity_in_the_slab's_middle_in_r²SCAN": 4.4, "change_of_the_vacuum_level_from_the_clean_face's_in_r²SCAN_eV": -0.46}, "lines": [{"line": "N 1s", "atom": "N1", "which_is": "N in MeNH2, bonded to 2 H and C, and to Hf of the surface", "atoms_like_it_with_itself": 1, "bond_lengths_ang": {"H": [1.02, 1.03], "C": [1.47], "surface Hf": [2.35]}, "hydrogen_bonds": ["donated to O, 1.90 Å from the H"], "height_over_the_clean_face's_outermost_heavy_atom_ang": 0.5, "binding_energy_eV": {"r²SCAN": 404.71, "HSE06": 404.76, "PBEsol": 404.69}, "shifts": [{"from": "free MeNH2's N bonded to 2 H and C", "eV": {"r²SCAN": -0.39, "HSE06": -0.35, "PBEsol": -0.45}, "initial-state_part_in_r²SCAN_eV": 1.45, "final-state_part_in_r²SCAN_eV": -1.84}], "in_r²SCAN": {"bader_charge_without_and_with_the_hole_e": [-1.27, -1.28], "species'_gain_of_bader_electrons_with_the_hole": 0.19, "correction_for_the_hole's_images_already_included_eV": 2.59}}, {"line": "C 1s", "atom": "C2", "which_is": "C in MeNH2, bonded to 3 H and N", "atoms_like_it_with_itself": 1, "bond_lengths_ang": {"H": [1.09, 1.09, 1.09], "N": [1.47]}, "height_over_the_clean_face's_outermost_heavy_atom_ang": 1.5, "binding_energy_eV": {"r²SCAN": 291.22, "HSE06": 291.27, "PBEsol": 291.15}, "shifts": [{"from": "free MeNH2's C bonded to 3 H and N", "eV": {"r²SCAN": -0.39, "HSE06": -0.35, "PBEsol": -0.46}, "initial-state_part_in_r²SCAN_eV": 0.96, "final-state_part_in_r²SCAN_eV": -1.35}], "in_r²SCAN": {"bader_charge_without_and_with_the_hole_e": [0.36, -0.78], "species'_gain_of_bader_electrons_with_the_hole": 0.13, "correction_for_the_hole's_images_already_included_eV": 2.78}}, {"line": "Hf 4f7/2", "atom": "Hf3", "which_is": "surface Hf bonded to 6 O, and to N of the species", "atoms_like_it_with_itself": 1, "bond_lengths_ang": {"O": [2.07, 2.13, 2.13, 2.15, 2.18, 2.24], "species N": [2.35]}, "height_over_the_clean_face's_outermost_heavy_atom_ang": -1.8, "binding_energy_eV": {"r²SCAN": 21.41, "HSE06": 21.4, "PBEsol": 21.05}, "shifts": [{"from": "the substrate's own line", "eV": {"r²SCAN": 0.08, "HSE06": 0.09, "PBEsol": 0.08}, "initial-state_part_in_r²SCAN_eV": 0.02, "final-state_part_in_r²SCAN_eV": 0.06}], "in_r²SCAN": {"bader_charge_without_and_with_the_hole_e": [2.65, 2.78], "correction_for_the_hole's_images_already_included_eV": 2.28}}], "agreement_of_the_functionals": {"shifts_whose_sign_they_agree_on": 2, "shifts_whose_sign_they_disagree_on": 0, "other_shifts_within_0.1_eV_of_zero_in_one_or_more": 1, "their_mean_span": "0.08 eV, or 26% of the shifts' mean size"}, "clean_face's_top_atoms'_binding_energies_in_r²SCAN_eV": ["Hf bonded to 7 O, 1.9 Å deep: 21.28", "Hf bonded to 7 O, 2.2 Å deep: 21.59", "Hf bonded to 6 O, 1.9 Å deep: 21.52"], "structure": {"about": "In Å, with z along the outward normal. The atoms with lines are numbered, and the rest of the species and the slab's nearest atoms follow.", "cell_ang": [[11.87, 0.0, 0.0], [-4.945, 11.033, 0.0], [0.0, 0.0, 24.0]], "atoms": ["N1 0.00 0.00 0.00", "C2 -0.94 -0.42 1.06", "Hf3 -0.60 0.00 -2.27", "H -1.12 -1.48 0.96", "H -0.55 -0.21 2.06", "H -1.90 0.09 0.94", "H 0.85 -0.58 0.04", "H 0.31 0.96 0.14", "O 2.25 -1.76 -0.46", "O -0.52 -0.23 -4.34", "H -2.59 1.89 0.07", "O 1.45 0.58 -2.28", "O -1.84 -1.61 -1.63", "O 0.53 -1.82 -2.43", "O -1.03 2.09 -1.80", "O -2.64 0.45 -3.08", "H 3.08 -1.81 0.03", "O -3.39 1.85 -0.47", "H -4.14 0.25 -0.71", "O 1.60 3.17 -1.10", "H 1.47 -3.43 -0.71", "Hf 2.52 -1.27 -2.45", "Hf -3.60 -1.54 -2.70", "Hf -2.28 0.57 -5.19", "Hf -0.73 -3.42 -2.19", "Hf -3.09 2.41 -2.41", "O -4.65 -0.50 -1.10", "H 2.12 3.91 -0.71"]}, "run_times": ["the ground state of a slab in VASP, in PBEsol and then r²SCAN and then HSE06, with its answer to a field (133 atoms): 4,437 s on 16 vCPUs (AMD EPYC).", "a core hole of a slab in VASP, in PBEsol and then r²SCAN and then HSE06, 3 runs (133 atoms): 2,221 to 2,533 s each on 16 vCPUs (AMD EPYC)."]}